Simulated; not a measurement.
{"material": "amorphous P₂O₅ on 4H-SiC", "family": "amorphous insulators on GaN and silicon carbide", "design": {"channel": "4H-SiC", "host": "P", "guest": null, "share": 0.3, "nitrogen": 0}, "what": "one cell of amorphous P₂O₅", "formula": "O80P32", "method": "Quenched from the melt with the learned potential PET-MAD, which also gave the vibrations, and relaxed with its cell in r²SCAN (our DFT code). The gap with vibrations is from one snapshot, so its difference from the gap at rest is noisy. A gap is at Γ. It passes over one filled level for every 20 anions, and up to as many empty ones that are spread over fewer than ten atoms. The optical permittivity is from r²SCAN in VASP.", "check_against_measurements": {"summary": "Barriers for holes were compared with 18 photoemission values from three groups, mostly of simple oxides on GaN. A change of insulator within one group's values was 0.63 eV off, against 1.03 eV for predicting no change, but among the metal oxides alone it was hardly better than predicting no change. Barriers for electrons failed the same check (1.6 eV off, no better than no change), and oxynitrides, the interface's own dipole and the other properties are unchecked.", "properties": {"barrier for holes": {"bar": "missed, with an error in a change of 0.63 eV, where 0.5 was allowed and predicting no change gives 1.03", "least_change_taken_as_resolved": "0.65 eV"}}, "failed": {"barrier for electrons": "an error in a change of 1.63 eV, against a bar of 0.50 and 1.60 for predicting no change"}}, "known_limit": "Against 12 measured cases on GaN and SiC, ten of this method's conduction edges were within about 0.8 eV, as often high as low. MgO's was about 3 eV too low, and that of an oxide of Al and Ti 1.5 eV too high. So a change in the barrier for electrons between insulators was no better than predicting none.", "caveats": ["By our own rule, a cell is partly crystallised if its cations' strongest Bragg peak is over half a perfect crystal's. Glassy ones have 0.15 to 0.4 of it, and some lie between.", "The hybrid's gaps of these glasses can miss those of real films by about 2 eV either way. Silica's is 9.9 eV against a measured 8.9 (Afanas'ev and Stesmans, 2000), and MgO's barriers on GaN are 2.3 eV for holes and 0.1 for electrons, against a measured 1.2 and 2.8 (Supardan and colleagues, 2019)."], "quench_ps": 14.1, "partly_crystallised": false, "density_g_cm3": 1.896, "optical_permittivity_zz": 1.993, "gap_ev": {"r2scan": 4.804, "hse06": 5.96, "dielectric_dependent_pbe0": 9.484, "dielectric_dependent_pbe0_with_vibrations": 8.645}, "cations": {"P": {"anions_around": 4.031, "median_bond_angstrom": 1.587}}, "largest_force_left_ev_angstrom": 0.438, "structure_from_learned_potential": {"lattice_angstrom": [[13.408, 0.0, 0.0], [0.0, 13.408, 0.0], [0.0, 0.0, 13.408]], "sites_fractional": [["O", 0.0995, 0.4155, 0.8296], ["P", 0.8285, 0.5387, 0.0423], ["O", 0.4486, 0.1116, 0.5546], ["P", 0.1326, 0.4253, 0.9443], ["O", 0.3148, 0.3395, 0.4561], ["O", 0.3354, 0.1193, 0.2184], ["O", 0.4772, 0.1206, 0.0508], ["P", 0.9735, 0.6865, 0.1027], ["O", 0.1079, 0.077, 0.6909], ["O", 0.4265, 0.4194, 0.6995], ["P", 0.9238, 0.8386, 0.1805], ["O", 0.5763, 0.0345, 0.6832], ["O", 0.9244, 0.7069, 0.2041], ["O", 0.0374, 0.2501, 0.1852], ["O", 0.4461, 0.3629, 0.3143], ["O", 0.3115, 0.3086, 0.2179], ["O", 0.5809, 0.0908, 0.8407], ["O", 0.2009, 0.201, 0.1089], ["O", 0.6192, 0.6526, 0.4284], ["O", 0.1503, 0.9738, 0.4193], ["O", 0.869, 0.2947, 0.0321], ["O", 0.5442, 0.6217, 0.9564], ["O", 0.4622, 0.5405, 0.4483], ["P", 0.5318, 0.9238, 0.3768], ["O", 0.5516, 0.5396, 0.7921], ["P", 0.5728, 0.5567, 0.4151], ["O", 0.5312, 0.7246, 0.8025], ["O", 0.1807, 0.2038, 0.2958], ["O", 0.2497, 0.1663, 0.7706], ["O", 0.6691, 0.8507, 0.7766], ["O", 0.4523, 0.4524, 0.1655], ["P", 0.0846, 0.1726, 0.1049], ["O", 0.1151, 0.8875, 0.6581], ["P", 0.1792, 0.6101, 0.0493], ["O", 0.7581, 0.0887, 0.7451], ["O", 0.5817, 0.2658, 0.0027], ["P", 0.9224, 0.3618, 0.9673], ["P", 0.5081, 0.0189, 0.7789], ["O", 0.2157, 0.3624, 0.9722], ["P", 0.6533, 0.1093, 0.7421], ["P", 0.4007, 0.8237, 0.4357], ["O", 0.6269, 0.9025, 0.3354], ["O", 0.0304, 0.3937, 0.0026], ["O", 0.6197, 0.2173, 0.7055], ["O", 0.5035, 0.3348, 0.4862], ["O", 0.3239, 0.0492, 0.4233], ["P", 0.4105, 0.3143, 0.4153], ["O", 0.0777, 0.2369, 0.7769], ["O", 0.4914, 0.9141, 0.8129], ["P", 0.4989, 0.5522, 0.2126], ["P", 0.3943, 0.6091, 0.5272], ["O", 0.5885, 0.4463, 0.0074], ["O", 0.5051, 0.0385, 0.3851], ["O", 0.2451, 0.9791, 0.7663], ["P", 0.1699, 0.9779, 0.6734], ["P", 0.425, 0.3399, 0.1949], ["O", 0.6332, 0.465, 0.4629], ["P", 0.2439, 0.9769, 0.4709], ["P", 0.4913, 0.2245, 0.0714], ["O", 0.2464, 0.0074, 0.5852], ["P", 0.2984, 0.0711, 0.8191], ["O", 0.9991, 0.8849, 0.2435], ["O", 0.7892, 0.3124, 0.6989], ["O", 0.4953, 0.8765, 0.4856], ["O", 0.4317, 0.6341, 0.2283], ["O", 0.4069, 0.0723, 0.7626], ["O", 0.3058, 0.0667, 0.9259], ["O", 0.4301, 0.8705, 0.3306], ["O", 0.721, 0.5803, 0.9957], ["O", 0.004, 0.1648, 0.3637], ["P", 0.0233, 0.3455, 0.7735], ["P", 0.6113, 0.5585, 0.0211], ["O", 0.6184, 0.4024, 0.6996], ["O", 0.7066, 0.3516, 0.8889], ["O", 0.3949, 0.7141, 0.4385], ["O", 0.1362, 0.54, 0.9541], ["O", 0.1762, 0.2376, 0.6089], ["P", 0.6086, 0.3541, 0.933], ["O", 0.6496, 0.2982, 0.3653], ["P", 0.5911, 0.8249, 0.8472], ["P", 0.6867, 0.311, 0.6683], ["O", 0.2921, 0.5752, 0.5223], ["P", 0.263, 0.1988, 0.2097], ["O", 0.9374, 0.329, 0.8548], ["P", 0.0649, 0.1734, 0.2765], ["O", 0.6729, 0.307, 0.5514], ["O", 0.8928, 0.6351, 0.0289], ["O", 0.9852, 0.7942, 0.0675], ["O", 0.4089, 0.309, 0.0699], ["P", 0.5177, 0.432, 0.7545], ["O", 0.3829, 0.6089, 0.8556], ["O", 0.1981, 0.7093, 0.0096], ["P", 0.4881, 0.6275, 0.8453], ["O", 0.8676, 0.4706, 0.9548], ["O", 0.5688, 0.5176, 0.2999], ["O", 0.0457, 0.1605, 0.0052], ["O", 0.458, 0.6436, 0.6086], ["O", 0.0782, 0.0874, 0.191], ["O", 0.9934, 0.3787, 0.6763], ["O", 0.5872, 0.5774, 0.131], ["P", 0.153, 0.1878, 0.7011], ["O", 0.5857, 0.8241, 0.9555], ["O", 0.8149, 0.4962, 0.1404], ["P", 0.6181, 0.3473, 0.4557], ["O", 0.3025, 0.8703, 0.4755], ["O", 0.5156, 0.26, 0.1867], ["O", 0.2379, 0.5456, 0.1146], ["O", 0.5192, 0.3654, 0.8561], ["O", 0.0611, 0.6156, 0.1063], ["O", 0.4254, 0.1984, 0.3859], ["P", 0.4271, 0.1013, 0.4494], ["O", 0.823, 0.8682, 0.153]]}, "structure_after_r2scan": {"lattice_angstrom": [[11.325, 0.176, 0.217], [0.176, 12.927, -0.039], [0.217, -0.039, 13.596]], "sites_fractional": [["O", 0.1617, 0.5094, 0.7852], ["P", 0.8274, 0.5455, 0.0713], ["O", 0.5082, 0.0326, 0.5081], ["P", 0.2117, 0.5182, 0.8933], ["O", 0.2887, 0.2569, 0.4376], ["O", 0.2936, 0.1115, 0.2194], ["O", 0.4789, 0.1152, 0.0107], ["P", 0.9944, 0.6773, 0.1655], ["O", 0.1085, 0.1447, 0.6948], ["O", 0.4041, 0.4318, 0.7044], ["P", 0.9987, 0.7605, 0.3205], ["O", 0.5823, 0.0232, 0.6974], ["O", 0.9956, 0.6344, 0.2712], ["O", 0.9283, 0.216, 0.1754], ["O", 0.4265, 0.3274, 0.3004], ["O", 0.2599, 0.3039, 0.201], ["O", 0.6327, 0.0967, 0.8394], ["O", 0.1345, 0.1844, 0.1046], ["O", 0.6197, 0.6458, 0.4155], ["O", 0.0913, 0.0111, 0.4435], ["O", 0.9608, 0.3223, 0.9943], ["O", 0.5197, 0.641, 0.9495], ["O", 0.4369, 0.5273, 0.4432], ["P", 0.47, 0.8463, 0.32], ["O", 0.5594, 0.5471, 0.7901], ["P", 0.5643, 0.548, 0.4041], ["O", 0.6027, 0.7307, 0.8022], ["O", 0.101, 0.2073, 0.2867], ["O", 0.2325, 0.177, 0.837], ["O", 0.7461, 0.8769, 0.7924], ["O", 0.421, 0.4405, 0.1651], ["P", 0.0043, 0.1345, 0.1045], ["O", 0.0348, 0.9576, 0.6732], ["P", 0.2079, 0.6873, 0.0276], ["O", 0.8086, 0.0821, 0.699], ["O", 0.599, 0.2734, 0.9923], ["P", 0.991, 0.417, 0.9456], ["P", 0.5351, 0.0175, 0.8089], ["O", 0.3333, 0.4822, 0.9016], ["P", 0.6863, 0.1032, 0.7237], ["P", 0.3107, 0.7865, 0.4191], ["O", 0.5499, 0.7942, 0.2506], ["O", 0.1251, 0.4441, 0.957], ["O", 0.6332, 0.213, 0.6898], ["O", 0.5021, 0.3069, 0.4666], ["O", 0.311, 0.0287, 0.4192], ["P", 0.4073, 0.2607, 0.396], ["O", 0.1341, 0.3215, 0.7602], ["O", 0.5344, 0.9135, 0.8572], ["P", 0.4588, 0.5449, 0.2178], ["P", 0.3485, 0.5888, 0.5287], ["O", 0.561, 0.4591, 0.001], ["O", 0.4897, 0.9673, 0.3279], ["O", 0.2193, 0.9975, 0.7705], ["P", 0.1337, 0.0232, 0.6817], ["P", 0.3988, 0.322, 0.1831], ["O", 0.6411, 0.4536, 0.4468], ["P", 0.2048, 0.9849, 0.4823], ["P", 0.4892, 0.219, 0.0479], ["O", 0.2304, 0.0181, 0.5918], ["P", 0.2748, 0.0612, 0.8563], ["O", 0.1207, 0.7777, 0.3472], ["O", 0.829, 0.3112, 0.6872], ["O", 0.4492, 0.8101, 0.4334], ["O", 0.3673, 0.6131, 0.2584], ["O", 0.4108, 0.0678, 0.8133], ["O", 0.2593, 0.0232, 0.9544], ["O", 0.3266, 0.8296, 0.3094], ["O", 0.7171, 0.5941, 0.0116], ["O", 0.899, 0.1488, 0.3608], ["P", 0.0698, 0.432, 0.743], ["P", 0.5831, 0.5745, 0.0226], ["O", 0.6274, 0.4062, 0.6802], ["O", 0.7428, 0.3922, 0.9018], ["O", 0.2853, 0.6768, 0.4442], ["O", 0.1685, 0.629, 0.924], ["O", 0.3105, 0.2283, 0.6646], ["P", 0.6219, 0.3715, 0.9298], ["O", 0.685, 0.2847, 0.3499], ["P", 0.6637, 0.8287, 0.8609], ["P", 0.7111, 0.3088, 0.6516], ["O", 0.2528, 0.5195, 0.5498], ["P", 0.2035, 0.1912, 0.2048], ["O", 0.9723, 0.4289, 0.8317], ["P", 0.9728, 0.1558, 0.2734], ["O", 0.7017, 0.2998, 0.5366], ["O", 0.874, 0.6496, 0.1151], ["O", 0.9926, 0.7923, 0.1934], ["O", 0.3836, 0.3005, 0.0561], ["P", 0.5163, 0.4391, 0.7496], ["O", 0.3822, 0.6836, 0.8108], ["O", 0.1795, 0.7968, 0.0203], ["P", 0.5029, 0.656, 0.8298], ["O", 0.9204, 0.5202, 0.9855], ["O", 0.5575, 0.5084, 0.289], ["O", 0.9666, 0.0964, 0.0118], ["O", 0.423, 0.651, 0.5903], ["O", 0.0118, 0.0587, 0.201], ["O", 0.0257, 0.4547, 0.6479], ["O", 0.5397, 0.5936, 0.1286], ["P", 0.2071, 0.2228, 0.7288], ["O", 0.6719, 0.8026, 0.9644], ["O", 0.7923, 0.4653, 0.1388], ["P", 0.6376, 0.332, 0.4395], ["O", 0.2399, 0.8632, 0.4893], ["O", 0.5093, 0.2396, 0.1642], ["O", 0.3131, 0.6319, 0.0609], ["O", 0.5332, 0.3636, 0.8434], ["O", 0.0919, 0.6334, 0.0972], ["O", 0.4649, 0.1508, 0.3624], ["P", 0.4497, 0.044, 0.4161], ["O", 0.8873, 0.7876, 0.3706]]}, "run_times": ["r²SCAN and HSE06 on the channel's crystal in our DFT code (8 atoms): 8 s on 16 vCPUs (Intel Xeon).", "melt, quench and vibrations of the glass with PET-MAD, 6 runs (112 atoms): 2,227 to 4,585 s each on 4 vCPUs (AMD EPYC).", "r²SCAN relaxation of the glass in our DFT code, 6 runs (112 atoms): 419 to 1,302 s each on 16 vCPUs (AMD EPYC, Intel Xeon).", "levels of the glass in our DFT code, once with HSE06 and twice with dielectric-dependent PBE0, 6 runs (112 atoms): 231 to 445 s each on 16 vCPUs (AMD EPYC, Intel Xeon).", "melt and quench of the insulator on the channel with PET-MAD, 10 runs (285 atoms): 599 to 1,990 s each on 16 vCPUs (AMD EPYC, Intel Xeon).", "r²SCAN relaxation of the stack in our DFT code, 10 runs (381 atoms): 326 to 867 s each on 16 vCPUs (AMD EPYC, Intel Xeon)."]}